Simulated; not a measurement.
{"formula": "Rb2Na3InI6", "space_group": "C2/m", "property": "Bader charges", "method": {"name": "r²SCAN+rVV10, with Bader's analysis of the density", "program": "our DFT code", "known_error": "In our tests on over 100 crystals, our DFT code's and VASP's mean charges of an element differed by 0.01 e in the median, and by about 0.3 e at most, in perchlorates, where our DFT code's match a calculation with all the electrons."}, "notes": ["Sites are numbered by element in the order of the structure's list, and are given only where an element's atoms differ by 0.05 e or more.", "A Bader charge is not an oxidation state: in a salt it's usually smaller, and in an alloy it also counts how the atoms share the space.", "Our own script averages the atoms' charges, and gives any maximum of the density on a bond between two like atoms of a non-metal or metalloid to those atoms.", "The values leave out spin–orbit coupling.", "The remaining notes are on the crystal's structure and ground state.", "The gap of a halide in r²SCAN+rVV10 is typically 25 to 35% too narrow, by our tests."], "values": {"mean_charges_e": {"Rb": 0.81, "Na": 0.87, "In": 0.63, "I": -0.81}, "charges_of_unlike_sites_e": {"I1": -0.84, "I2": -0.81, "I3": -0.78}, "mean_basin_volumes_Å3": {"Rb": 29.3, "Na": 10.6, "In": 34.0, "I": 57.2}}, "structure": {"cell": {"a": 21.113, "b": 4.734, "c": 9.725, "beta": 105.69}, "sites": [["Rb", "4i", 0.335, 0, 0.172], ["Na", "2a", 0, 0, 0], ["Na", "4i", 0.3328, 0, 0.6675], ["In", "2c", 0, 0, 0.5], ["I", "4i", 0.1587, 0, 0.1012], ["I", "4i", 0.1715, 0, 0.5585], ["I", "4i", 0.491, 0, 0.7601]], "relaxed_in": "r²SCAN+rVV10", "starting_structure": "a calculated one from the Alexandria database"}, "ground_state": {"method": "r²SCAN+rVV10", "program": "our DFT code", "energy_above_hull_meV_per_atom": 28, "magnetic_order": "none"}, "run_times": {"this_property": ["Our DFT code, r²SCAN+rVV10 single point with Bader charges (12 atoms, 96 k-points): 33 s on 16 vCPUs (Intel Xeon)."]}}